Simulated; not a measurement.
{"formula": "MgMoO4", "space_group": "P2/c", "property": "band gap under pressure", "method": {"name": "r²SCAN, from cells of slightly less and more volume with the shape and atoms relaxed, at 0 K", "program": "dft", "known_error": "In our tests of r²SCAN on nine mostly stiff crystals without moments, the gap's dE/d ln V was on average 1.0 eV from the measured one and its dE/dP 7 meV per GPa, though a soft crystal's error per GPa can be many times that."}, "notes": ["The remaining notes are on the crystal's structure and ground state.", "A crystal with this formula and space group has been made, but this one began from another, predicted structure, and needn't have the same arrangement of atoms.", "The gap in r²SCAN is typically 20 to 30% too narrow, by our tests."], "caution": "The crystal's structure or ground state is in some doubt; see the notes after the results.", "structure": {"cell": {"a": 5.361, "b": 5.38, "c": 5.659, "beta": 116.25}, "sites": [["Mg", "2e", 0, 0.1309, 0.25], ["Mo", "2f", 0.5, 0.6436, 0.25], ["O", "4g", 0.2179, 0.1406, 0.662], ["O", "4g", 0.3149, 0.3844, 0.3526]], "relaxed_in": "r²SCAN", "starting_structure": "a calculated one from the Alexandria database"}, "values": {"gap_slope_with_pressure_meV_per_GPa": -12.7, "gap_slope_with_log_volume_eV": 1.6, "least_direct_gap_slope_with_log_volume_eV": -1.09, "hydrostatic_bulk_modulus_GPa": 126}, "ground_state": {"method": "r²SCAN", "program": "dft", "energy_above_hull_meV_per_atom": 62, "band_gap_eV": 2.75, "magnetic_order": "none"}, "notes_on_the_results": {"notes": ["With 2% less and more volume (steps of 0.02 in ln V), and the shape and atoms relaxed, the pressure changes by +2.57 and −2.46 GPa, which is a bulk modulus of 126 GPa. Each 1% of volume changes a by 0.20%, b by 0.18% and c by 0.69%, and the angles too.", "The r²SCAN gap changes by −32 meV when squeezed and by +32 meV when stretched, so dE/d ln V is 1.60 eV and dE/dP is −12.7 meV per GPa.", "The least direct gap changes by +23 meV when squeezed and by −21 meV when stretched, so its dE/d ln V is −1.09 eV and its dE/dP is 8.7 meV per GPa.", "The remaining notes are on the crystal's structure and ground state.", "The crystal lies 62 meV per atom above another structure of this formula, a measured one (COD 2300504) in space group C2/m."]}, "run_times": {"this_property": ["r²SCAN relaxation in a fixed cell, 9 runs (12 atoms, 256 k-points): from 10 s (1 step) to 18 s (7 steps) on 16 vCPUs (AMD EPYC), summing to 2.2 min.", "r²SCAN single point with band energies, 3 runs (12 atoms, 72 k-points): from 9 s (bands at 47 k-points) to 12 s (bands at 75 k-points) on 4 vCPUs (AMD EPYC), summing to 32 s.", "Together these used 37 vCPU-minutes."]}}